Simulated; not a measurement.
{"formula": "PaH3", "space_group": "Pm-3n", "property": "plasma frequency and Fermi velocity", "method": {"name": "r²SCAN", "program": "The DFT code and BoltzTraP2 26.3.1", "known_error": "In our tests on 28 metals, its plasma frequencies missed the measured ones by 13% in the median and were mostly too high, most of all in the magnets Fe and FeSn, at 1.7 and 2.6 times the measured."}, "notes": ["BoltzTraP2 interpolated the bands from 3080 irreducible k-points. The sums over the Fermi surface are at 300 K, without spin–orbit coupling. The plasma frequency is Drude's, unscreened. All electrons are taken to have one mean free path λ, which isn't calculated. Correlations that make electrons heavier are left out.", "In reality an actinide's 5f bands are much changed by spin–orbit coupling and by correlation, which are left out, so these figures are only a rough guide wherever those bands reach the Fermi level.", "These are the figures of the magnetic order that is given, and can change much with that order.", "The remaining notes are on the crystal's structure and ground state.", "Few compounds of Pa have been made, so a missing competing phase is likelier than usual.", "A partly filled 5f shell has several states in r²SCAN, and a calculation can end in one that is up to 0.1 eV per atom above the lowest, with another gap and another ranking of the magnetic orders. In our tests, r²SCAN's volumes for metals with moments on uranium, plutonium or americium ran from 6% too small to 15% too large.", "The ground state's moments on protactinium are the spins alone, without the orbital moments that spin–orbit coupling brings. The real moments on protactinium, and their order, may be quite different, and in many such metals they vanish.", "DFT can miss strong correlation in the 5f bands of protactinium, so the real states at the Fermi level may be quite different.", "r²SCAN can give a metal moments that are too large, or that the real one lacks, and can choose the wrong order."], "caution": "The crystal's structure or ground state is in some doubt; see the notes after the results.", "values": {"plasma_frequency_eV": 2.19, "rms_fermi_velocity_1e5_m_per_s": 1.45, "resistivity_times_mean_free_path_1e-16_ohm_m2": 18.0, "spin_polarisation_of_current_percent": -6}, "structure": {"cell": {"a": 6.711}, "sites": [["Pa", "2a", 0, 0, 0], ["Pa", "6c", 0.25, 0, 0.5], ["H", "24k", 0, 0.1544, 0.303]], "relaxed_in": "r²SCAN", "starting_structure": "a calculated one from the Materials Project"}, "ground_state": {"method": "r²SCAN", "program": "dft", "energy_above_hull_meV_per_atom": 0, "magnetic_order": "ferromagnetic"}, "notes_on_the_results": {"notes": ["The mean plasma frequency is 1.51 eV for the majority spin and 1.60 eV for the minority spin, which add in squares. In these sums the two spins have 0.70 and 0.13 states per eV and atom, with root-mean-square velocities of 1.09 and 2.64 × 10⁵ m/s. With one relaxation time, the current's spin polarisation is 6%, in favour of the minority spin.", "The remaining notes are on the crystal's structure and ground state.", "Only estimates put some other structures of this formula higher, so one may still be lower. They rest partly on a stored DFT result in the DFT code's r²SCAN, and partly on a structure that a learned potential relaxed, and DFT didn't."]}, "run_times": {"this_property": ["r²SCAN single point with band energies, 21 runs (32 atoms, 500 k-points, spin-polarised): from 48 s (bands at 19 k-points) to 2.4 min (bands at 440 k-points) on 16 vCPUs (AMD EPYC), summing to 36 min.", "BoltzTraP2, band interpolation and Boltzmann transport, 7 runs (32 atoms): from 5 s (26 bands, 19 irreducible k-points) to 3.9 min (26 bands, 3,080 irreducible k-points) on 4 vCPUs (AMD EPYC), summing to 5.2 min.", "Together these used 10 vCPU-hours."]}}